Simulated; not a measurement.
{"formula": "CrNi2Pd", "space_group": "P4/mmm", "property": "magnetic moments under pressure", "method": {"name": "r²SCAN, from cells of slightly less and more volume with the shape and atoms relaxed, at 0 K", "program": "dft", "known_error": "In our tests of r²SCAN on three strongly magnetic metals, the net moment's fall with pressure was within 12% of the measured one in two of them, but three times too small in YFe₂, and in 29 crystals whose d ln m/d ln V was 1 or more, another meta-GGA found no magnetic order in half, and typically differed by a factor of two in the rest."}, "notes": ["The remaining notes are on the crystal's structure and ground state.", "r²SCAN puts the magnetic metals Cr, Fe and Co too low in energy beside many of their compounds, so one that has been made can seem unstable, most of all where that element is among its competing phases.", "r²SCAN can give a metal moments that are too large, or that the real one lacks, and can choose the wrong order."], "values": {"log_moment_slope_with_log_volume": 1.4, "hydrostatic_bulk_modulus_GPa": 174}, "structure": {"cell": {"a": 3.686, "c": 3.649}, "sites": [["Cr", "1a", 0, 0, 0], ["Ni", "2e", 0, 0.5, 0.5], ["Pd", "1c", 0.5, 0.5, 0]], "relaxed_in": "r²SCAN", "starting_structure": "a calculated one from the Alexandria database"}, "ground_state": {"method": "r²SCAN", "program": "dft", "energy_above_hull_meV_per_atom": 86, "magnetic_order": "ferrimagnetic"}, "notes_on_the_results": {"notes": ["With 2% less and more volume (steps of 0.02 in ln V), and the shape and atoms relaxed, in the same magnetic order, the pressure changes by +3.63 and −3.31 GPa, which is a bulk modulus of 174 GPa. Each 1% of volume changes a by 0.32% and c by 0.36%.", "The integral of the spin density's size, which is 1.11 μB per atom, changes by −2.98% when squeezed and by +2.62% when stretched, so d ln m/d ln V is 1.40. The net moment changes by −0.057 and +0.046 μB per formula unit."]}, "run_times": {"this_property": ["r²SCAN relaxation in a fixed cell, 7 runs (8 atoms, 10×10×10 k-mesh, spin-polarised, 1 step): 8 to 29 s each on 16 vCPUs, summing to 2.1 min."]}}